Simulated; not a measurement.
{"formula": "Hg2TeI", "space_group": "Ima2", "property": "Bader charges", "method": {"name": "r²SCAN+rVV10, with Bader's analysis of the density", "program": "our DFT code", "known_error": "In our tests on over 100 crystals, our DFT code's and VASP's mean charges of an element differed by 0.01 e in the median, and by about 0.3 e at most, in perchlorates, where our DFT code's match a calculation with all the electrons."}, "notes": ["Sites are numbered by element in the order of the structure's list, and are given only where an element's atoms differ by 0.05 e or more.", "A Bader charge is not an oxidation state: in a salt it's usually smaller, and in an alloy it also counts how the atoms share the space.", "Our own script averages the atoms' charges, and gives any maximum of the density on a bond between two like atoms of a non-metal or metalloid to those atoms.", "Electrons between the atoms, as in an electride, count as an atom's unless the density has a maximum there.", "The values leave out spin–orbit coupling."], "structure": {"cell": {"a": 7.046, "b": 6.917, "c": 11.458}, "sites": [["Hg", "4a", 0, 0, 0], ["Hg", "4b", 0.25, 0.1817, 0.2842], ["Te", "4b", 0.25, 0.2098, 0.5392], ["I", "4b", 0.25, 0.7088, 0.2944]], "relaxed_in": "r²SCAN+rVV10", "starting_structure": "a calculated one from the Alexandria database"}, "values": {"mean_charges_e": {"Hg": 0.18, "Te": 0.12, "I": -0.48}, "charges_of_unlike_sites_e": {"Hg1": 0.25, "Hg2": 0.11}, "mean_basin_volumes_Å3": {"Hg": 28.7, "Te": 37.0, "I": 45.3}}, "ground_state": {"method": "r²SCAN+rVV10", "program": "our DFT code", "energy_above_hull_meV_per_atom": 94, "magnetic_order": "none"}, "run_times": {"this_property": ["Our DFT code, r²SCAN+rVV10 single point with Bader charges (8 atoms, 300 k-points): 56 s on 4 vCPUs (Intel Xeon)."]}}